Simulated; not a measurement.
{"step": "SiH3CH3* → CH3* + SiH3*", "face": "C49-TiSi₂(021)", "about": "Part of a network of reactions for the thermal atomic layer deposition of TiSi2 on itself. The slab was cut from the crystal at rev-vdW-DF2's lattice (a = 3.537, b = 13.585, c = 3.572 Å), and is 8.6 Å thick, with its lowest 56% of atoms held and Si outermost. In rev-vdW-DF2 it had the lowest surface energy, by only 0.1%, of 34 endings of 9 low-index faces that aren't polar, each in its smallest cell, at chemical potentials midway between those of the film's equilibria with its two neighbouring solids. In rev-vdW-DF2's tests of this slab with Cl, CO and an adatom, a finer k-mesh than the energies' moved an energy of adsorption by up to 0.010 eV (0.7%), a wider cell (where the site was the same) by 0.01 eV (0.8%), and more held layers by 0.04 eV (3.3%), where the percentages are of those energies' mean size. By rev-vdW-DF2's static energies this ending would take up more Si even at the film's Si-poor limit, so a lone fragment here binds to a face that would probably be partly covered. The solid TiSi2 of a cycle's reactions is the usual form, against which this one's static energy is -0.015 eV an atom in rev-vdW-DF2. The film is taken to be this form of the crystal, though it may grow in another, or be amorphous.", "method": "Plane-wave PAW DFT in our DFT code. rev-vdW-DF2 made the structures and vibrations, from starts that learned potentials proposed, and r²SCAN+rVV10, optB88-vdW and RPBE are single points on those structures. optB88-vdW is close kin to rev-vdW-DF2, so their agreement shows little, and RPBE has no dispersion, so it binds large fragments too weakly. A star marks what is adsorbed. Each fragment is alone in its cell on a clean face, where a film that grows is crowded and rough. Energies are electronic, with no zero-point energy unless they say so. The slab is Ti30Si60, with its lowest 50 atoms held, in a cell of 1.36 nm² by 25 Å, with a dipole correction. Its k-mesh is 2×2 shifted for structures and 3×3 for energies, which are extrapolated from a Gaussian smearing of 0.2 eV. Each energy had a search for lower electronic states. rev-vdW-DF2's also tested for a magnet, and the other methods have spin only where it found one. Wavenumbers are with the slab held still, so by the reduced mass the stretch of a bond to one of its atoms is too low, by up to about half where that atom is much the lighter. Reactants and products are each at their lowest found, and apart, from runs that aren't among those timed here. For a metal complex that any cycle doses, a whole silane, H2, O2, O3 and N2O, that is only among the forms in which it lands from the gas. Free molecules and solids were relaxed in rev-vdW-DF2 too, in cells and meshes of their own, and each method has one cutoff for them and the slab. Atoms count as bonded within 1.22 times the sum of their covalent radii plus 0.1 Å, and hollows of different stacking aren't told apart.", "search": "The learned potential PET-MAD began 36 scans and 80 guesses with the bonds half made, and refined the lowest, which it also tried at 24 other places. Another learned potential climbed from 32 copies of the lowest tops. DFT tried 1 of the lowest paths, and a lower one may exist. Moves between sites and conformers are taken to be faster than the step. One calculator jumped between all these structures, which is the likely cause of any warning on its trajectory's energy.", "known_errors": ["Against 15 barriers of small molecules on Ru, Rh, Ir and NiAl, derived from measurements (three are those of functionals that match molecular beams, one of them RPBE), the mean absolute error was 0.41 eV (46% of the mean size) in rev-vdW-DF2, 0.50 (55%) in r²SCAN+rVV10, 0.35 (39%) in optB88-vdW and 0.16 (18%) in RPBE. On average rev-vdW-DF2 put the 7 from the gas 0.56 eV (77%) too low, the 5 splittings on the surface 0.29 eV (31%) too low and the 3 recombinations 0.28 eV (22%) too high. In rev-vdW-DF2, 29 differences between them of over 0.2 eV (0.87 on average) were 58% off, and 86% had the right sign. So rev-vdW-DF2 missed our pass mark (0.2 eV and 25%, with differences under 50% off and 85% right in sign). RPBE met it. Trends between faces are barely tested. No measured case had a halogen, a precursor or a large ligand, or was on Mo or a silicide.", "A random 162 steps were searched again on PET-MAD alone, about three times as hard and from another seed. In rev-vdW-DF2 its top was over 0.1 eV lower (about 14% of a typical barrier) in 24, and that much higher in 11. Only 10 of the lower ones were converged saddles that lead to the products, and those were at most 0.5 eV lower.", "As a test of the program alone, VASP made r²SCAN+rVV10 single points on the same structures for 1099 steps of smaller fragments without spin. Its barriers differed from our DFT code's by a mean 0.004 eV (0.6% of their mean size), and by at most 0.03."], "outcome": "The top is a saddle that was converged on DFT's forces, with a negative curvature along its mode. DFT relaxations from its two sides gave the structures before and after it. Those could stop at 0.05 eV/Å, so either may be a shelf and no true minimum.", "top_above_the_reactants_eV": {"r²SCAN+rVV10": 1.51, "optB88-vdW": 1.56, "RPBE": 1.64}, "top_above_the_free_molecule_eV": {"r²SCAN+rVV10": 1.18, "optB88-vdW": 1.21, "RPBE": 1.94, "signs": "agree"}, "reaction_energy_eV": {"rev-vdW-DF2": -1.11, "r²SCAN+rVV10": -1.31, "optB88-vdW": -1.02, "RPBE": -0.85, "range": "0.46 eV, 43% of their mean size (0.29 eV without RPBE)", "signs": "agree"}, "rates": {"about": "By transition-state theory, at kT/h over the highest in free energy of the top and the two sides, with no tunnelling, diffusion or count of equivalent paths. Where two fragments meet, a constant is per site, and is to be multiplied by both coverages. The adsorbate's atoms vibrate harmonically on a rigid slab, with imaginary modes and those under 50 cm⁻¹ raised to that, which understates the entropy of what is loosely bound.", "°C": [200, 300, 400], "forward": {"rev-vdW-DF2_zero_point_change_to_the_top_eV": -0.06, "rev-vdW-DF2_prefactor_over_the_top_at_300_°C_per_s": "4.0e+11", "log10_rate_constant_per_s": {"rev-vdW-DF2": [-3.2, -0.6, 1.2], "r²SCAN+rVV10": [-3.8, -1.1, 0.8], "optB88-vdW": [-4.3, -1.5, 0.5], "RPBE": [-5.2, -2.2, -0.2], "range": [2.0, 1.6, 1.4], "range_without_RPBE": [1.1, 0.9, 0.7]}}, "backward": {"rev-vdW-DF2_zero_point_change_to_the_top_eV": -0.04, "rev-vdW-DF2_prefactor_over_the_top_at_300_°C_per_s": "9.9e+12", "log10_rate_constant_per_s": {"rev-vdW-DF2": [-13.9, -9.2, -5.9], "r²SCAN+rVV10": [-16.6, -11.4, -7.8], "optB88-vdW": [-14.1, -9.3, -6.0], "RPBE": [-13.1, -8.5, -5.3], "range": [3.5, 2.9, 2.5], "range_without_RPBE": [2.7, 2.2, 1.9]}}, "from_the_gas": {"about": "Of an ideal gas that is trapped at every collision, and then either leaves or takes this step, on 15 sites a nm².", "collisions_per_site_and_s_at_10_Pa": [12000.0, 11000.0, 10000.0], "log10_chance_per_collision": {"rev-vdW-DF2": [-15.7, -13.5, -12.0], "r²SCAN+rVV10": [-16.3, -14.1, -12.4], "optB88-vdW": [-16.6, -14.3, -12.6], "RPBE": [-24.4, -20.7, -18.1], "range": [8.7, 7.2, 6.1], "range_without_RPBE": [0.9, 0.8, 0.6]}}}, "in_rev-vdW-DF2": {"apart": {"SiH3CH3*": "H to 1 Ti", "CH3*": "C to 1 Si; H to 1 Ti", "SiH3*": "Si to 1 Si and 1 Ti; H to 1 Ti"}, "along_the_path": {"before": {"parting_C1–Si5_Å": 1.87, "bonded": "H to 1 Ti"}, "top": {"eV_against_the_top_on_the_structures_mesh": 0.0, "parting_C1–Si5_Å": 2.29, "bonded": "Si to 1 Si and 1 Ti; H to 1 Ti"}, "after": {"eV_against_the_top_on_the_structures_mesh": -2.44, "parting_C1–Si5_Å": 3.88, "bonded": "C to 1 Si; Si to 1 Si and 1 Ti; H to 1 Ti"}}, "at_the_top": {"bonds_to_the_slab_Å": {"Si5–Si(s)": [2.4], "Si5–Ti(s)": [2.9], "H8–Ti(s)": [1.87]}, "own_bonds_Å": {"C1–H2": 1.1, "C1–H3": 1.1, "C1–H4": 1.11, "C1–Si5": 2.29, "Si5–H6": 1.5, "Si5–H7": 1.5, "Si5–H8": 1.66}, "bader_charge_e": -0.36, "bader_charges_e": {"C1": -0.48, "H2": 0.03, "H3": 0.01, "H4": 0.03, "Si5": 1.94, "H6": -0.64, "H7": -0.63, "H8": -0.62}, "work_function_eV": {"clean": 4.95, "with_it": 4.75}, "d_band_centre_of_the_bonded_atoms_when_clean_eV": 1.01, "largest_move_of_a_slab_atom_Å": 0.22, "wavenumbers_cm-1": "401i 87 102 149 191 234 275 415 526 564 639 751 845 902 1133 1171 1361 1376 1454 2087 2107 2851 2950 3029"}}, "notes": ["SiH3CH3* is taken as it lands from the gas, with no full bond from its Si to the slab. A form with one may be much lower, and may be the one in which it lands on another face.", "In RPBE the reactant lies above the free molecule at this structure, so that method's rates here mean little."], "run_times": ["a search for a fragment's poses with the learned potential PET-MAD (98 atoms): 295 s on 16 vCPUs (AMD EPYC).", "a search for a step's saddles with the learned potential PET-MAD (98 atoms): 6,687 s on 16 vCPUs (Intel Xeon).", "rev-vdW-DF2 search for a saddle and its ends in our DFT code, with the learned potential PET-MAD choosing the steps, 2 runs (98 atoms): 1,199 to 1,416 s each on 16 vCPUs (Intel Xeon).", "rev-vdW-DF2 relaxation of a slab in our DFT code (90 atoms): 52 s on 16 vCPUs (Intel Xeon).", "rev-vdW-DF2 single point on a slab in our DFT code, with a search for lower electronic states, 3 runs (90 to 98 atoms): 31 to 793 s each on 16 vCPUs (AMD EPYC, Intel Xeon).", "r²SCAN+rVV10 single point on a slab in our DFT code, with a search for lower electronic states, 2 runs (90 to 98 atoms): 119 to 305 s each on 16 vCPUs (AMD EPYC, Intel Xeon).", "optB88-vdW single point on a slab in our DFT code, with a search for lower electronic states, 2 runs (90 to 98 atoms): 33 to 71 s each on 16 vCPUs (AMD EPYC).", "RPBE single point on a slab in our DFT code, with a search for lower electronic states, 2 runs (90 to 98 atoms): 39 to 44 s each on 16 vCPUs (AMD EPYC).", "searches for saddles and their ends with a learned potential, and not DFT (98 atoms): 48 s on one shared H100.", "rev-vdW-DF2 force constants of an adsorbate by finite differences in our DFT code, 2 runs (98 atoms): 482 to 854 s each on 16 vCPUs (AMD EPYC, Intel Xeon)."]}